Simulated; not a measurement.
{"formula": "MgCr2Ir3", "space_group": "P4/mmm", "property": "magnetocrystalline anisotropy and orbital moments", "method": {"name": "r²SCAN with spin–orbit coupling, in the projected form, by second variation, summed by tetrahedra", "program": "dft", "known_error": "On 20 ferromagnetic metals in our tests, given their measured structures and orders, it had the measured easy direction for 16 and the anisotropy constant within a factor of two for 10, but another order can reverse its sign. r²SCAN has no unique form for spins that can tilt. On 60 random magnets with small cells, in the DFT code but with smearing, older PAW data and coarser k-meshes, the spin–orbit part in its multicollinear form, which we trust less, differed from the projected form's by a median of 21%, and had the other sign for 6. In the projected form, second variation came within 10% of self-consistent runs for 56 of the 58 of those that had both."}, "notes": ["In the calculated order, spins are opposed in all of the Cr–Cr pairs at 2.78 Å and in none at 3.62 Å. The real crystal's pattern can be another.", "With so heavy an element, second variation can be a third off a self-consistent result.", "The anisotropy is for 0 K, and includes the dipolar energy. We haven't tested the orbital moments against measurements.", "The remaining notes are on the crystal's structure and ground state.", "r²SCAN puts the magnetic metals Cr, Fe and Co too low in energy beside many of their compounds, so one that has been made can seem unstable, most of all where that element is among its competing phases.", "r²SCAN can give a metal moments that are too large, or that the real one lacks, and can choose the wrong order."], "structure": {"cell": {"a": 2.784, "c": 10.894}, "sites": [["Mg", "1a", 0, 0, 0], ["Cr", "2g", 0, 0, 0.334], ["Ir", "1d", 0.5, 0.5, 0.5], ["Ir", "2h", 0.5, 0.5, 0.1793]], "relaxed_in": "r²SCAN", "starting_structure": "a calculated one from the Alexandria database"}, "values": {"anisotropy_constant_MJ_per_m3": -5.13, "anisotropy_energy_meV_per_magnetic_atom": -1.4, "easy_plane_at_right_angles_to": "c", "direction_is_clear_of_the_k_point_error": true, "orbital_moments_μB": {"spins along c": {"Cr": 0.038}, "spins along [110]": {"Cr": 0.057}}}, "ground_state": {"method": "r²SCAN", "program": "dft", "energy_above_hull_meV_per_atom": 33, "magnetic_order": "antiferromagnetic"}, "notes_on_the_results": {"notes": ["Spin–orbit coupling is added to the collinear state by second variation. In r²SCAN the spin moments within atomic spheres are Cr ±2.49 μB.", "The spins lie in the plane at right angles to c. Along c they cost 1.35 meV per magnetic atom more, so K = −5.13 MJ/m³, to within about 0.10 from the k-points and how they are summed.", "In meV per magnetic atom, the energy along [110] less that along c is made of −1.34 from spin–orbit coupling in second variation with smearing, −0.05 from removing the smearing and +0.04 from the dipolar fields between the atoms (without a sample's shape). Half the change in each element's spin–orbit energy is Mg +0.00, Cr +0.04, Ir −1.41. That splits what two elements cause together equally between them, and would add up to the first part if second order were exact.", "Orbital moments are means over a site's atoms, projected on orthogonalised (Löwdin) atomic orbitals, in second variation, and positive where parallel to the atom's spin.", "The dipolar part is summed over the spin density of the run without spin–orbit coupling. It leaves out each atom's field on itself, taking an atom to be all the points that lie nearest to it.", "In its projected form, r²SCAN sees the spin density only along the direction that is being tested, so a tilt of the spins away from that direction has no exchange field.", "The finest k-mesh has 7,776 points. The directions' energies are summed on it by tetrahedra, which have no smearing but converge more slowly with the k-mesh. The density, the spin and orbital moments and the elements' shares have a Gaussian smearing of 0.1 eV. The PAW data and the cutoff, of 627 eV, are the defaults of the DFT code."]}, "run_times": {"this_property": ["r²SCAN single point (12 atoms, 288 k-points, spin-polarised): 42 s on 4 vCPUs (Intel Xeon).", "NumPy and SciPy, dipolar sum over the spin density: 7 s on 4 vCPUs (Intel Xeon).", "r²SCAN single point with force-theorem magnetic anisotropy, continued from the converged state, 2 runs (12 atoms, 288 k-points, spin-polarised): 6.1 min (2,304-point k-mesh for the non-self-consistent bands) and 18 min (7,776-point k-mesh for the non-self-consistent bands) on 4 vCPUs (Intel Xeon).", "Together these used 99 vCPU-minutes."]}}